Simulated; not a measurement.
{"formula": "Co3Ni7", "space_group": "C2/m", "property": "surface energy and work function", "of": {"face": "(1 1 -2)", "termination": "Co3Ni7, with Co3Ni7 at 2.01 Å beneath it as cut"}, "method": {"name": "r²SCAN on a slab", "program": "dft", "known_error": "In our r²SCAN tests on four faces of Fe and Ni, work functions were 0.25 to 1.0 eV too low, and Fe's mean surface energy matched measurement; other magnets' are untested."}, "notes": ["The slab was started in the crystal's magnetic order, and no other was tried at the face.", "The surface stress is rough: in our test on one face of a metal, it went from 0.8 to 1.9 N/m with the mesh and the thickness.", "The moments are sizes, for each element's outermost atoms, however deep those lie. Each is within a sphere whose radius is about 0.4 of its atom's shortest bond, so a change in that bond at the face changes the value by that alone.", "The cut breaks 30.4 Co–Ni (2.44 to 2.50 Å), 24.7 Ni–Ni (2.44 to 2.49 Å) and 1.9 Co–Co (2.39 Å) bonds per nm², for the two new faces together.", "The slab is bare and stoichiometric. A learned potential (PET-OMat) chose its cut and starting positions, from which r²SCAN relaxed it. A reconstruction may have been missed, and no other thickness was tried.", "The remaining notes are on the crystal's structure and ground state.", "r²SCAN puts the magnetic metals Cr, Fe and Co too low in energy beside many of their compounds, so one that has been made can seem unstable, most of all where that element is among its competing phases.", "r²SCAN can give a metal moments that are too large, or that the real one lacks, and can choose the wrong order."], "values": {"surface_energy_J_per_m2": 2.18, "work_function_eV": 4.95, "tensile_surface_stress_averaged_over_directions_N_per_m": 2.2, "outer_atoms_move_out_from_slab_middle_A": {"Co": -0.04, "Ni": -0.04}, "moment_within_spheres_of_topmost_atoms_μB": {"Co": 2.05, "Ni": 0.83}, "their_moment_within_spheres_in_the_crystal_μB": {"Co": 2.02, "Ni": 0.8}}, "structure": {"cell": {"a": 12.503, "b": 3.484, "c": 4.932, "beta": 99.43}, "sites": [["Co", "2a", 0, 0, 0], ["Co", "4i", 0.2034, 0, 0.5995], ["Ni", "2c", 0, 0, 0.5], ["Ni", "4i", 0.1989, 0, 0.0984], ["Ni", "4i", 0.4002, 0, 0.7001], ["Ni", "4i", 0.401, 0, 0.2025]], "relaxed_in": "r²SCAN", "starting_structure": "a calculated one from the Alexandria database", "slab": {"atoms": 60, "thickness_A": 12.1, "surface_cell": {"a": 6.49, "b": 8.54, "gamma": 71.9}}}, "ground_state": {"method": "r²SCAN", "program": "dft", "energy_above_hull_meV_per_atom": 18, "magnetic_order": "ferromagnetic"}, "run_times": {"this_property": ["The learned potential PET-OMat, first guess at the structure, which DFT may not use (10 atoms): 10 s on 4 vCPUs (AMD EPYC).", "The learned potential PET-OMat, screening and relaxations of candidate slabs, 3 runs (at most 96 atoms): from 33 s (1 face) to 2.4 min (16 faces) on 16 vCPUs (AMD EPYC), summing to 3.5 min.", "r²SCAN relaxation in a fixed cell, 2 runs (60 atoms, spin-polarised, cell with vacuum, 4 steps): 10 s (32 k-points) and 10 s (30 k-points) on one H100 GPU.", "r²SCAN single point, 3 runs (spin-polarised): from 8 s (10 atoms, 2,178 k-points) to 12 s (60 atoms, 66 k-points, cell with vacuum) on one H100 GPU, summing to 32 s.", "r²SCAN single point (10 atoms, 2,079 k-points, spin-polarised): 86 s on 16 vCPUs (AMD EPYC).", "r²SCAN relaxation in a fixed cell (60 atoms, 24 k-points, spin-polarised, cell with vacuum, 4 steps): 3.0 min on 16 vCPUs (AMD EPYC).", "r²SCAN single point, 2 runs (spin-polarised): 3.0 min (10 atoms, 2,090 k-points) and 4.4 min (60 atoms, 55 k-points, cell with vacuum) on 16 vCPUs (AMD EPYC).", "Together these used 4.1 vCPU-hours and 52 s of an H100.", "These runs were for 3 cuts of its faces together."]}}